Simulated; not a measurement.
{"material": "amorphous Al₁O₀.₃₃N₀.₇₈ on monolayer WSe₂", "family": "amorphous insulators on monolayer channels", "design": {"channel": "WSe2", "host": "Al", "guest": "Al", "share": 0.3, "nitrogen": 0.7}, "what": "one periodic stack of amorphous Al₁O₀.₃₃N₀.₇₈ and monolayer WSe₂, with two interfaces", "formula": "Al78W12H8N62O28Se24", "method": "A stack is periodic, with one perfect trigonal prismatic sheet of 12 formula units between the two faces of a film of the insulator. The film was melted and quenched alone by the learned potential PET-MAD, with every mass set to 25 u, and four hydrogens on each face, which extra anions balance (two H₂O in an oxide). Restraints kept it within 21 Å, the anions apart, and each hydrogen on an anion near its face. That potential, with D3's dispersion, laid the sheet on the film and set the stack's height. Then r²SCAN+rVV10 relaxed its atoms for up to about eight steps at Γ, and r²SCAN at one other k-point lined up the sheet and the film's middle by the potentials at their atoms. The insulator's edges are medians over 6 cells of the glass alone, which PET-MAD quenched and r²SCAN relaxed. They are from PBE0 with 1/ε∞ of exact exchange, in one snapshot of PET-MAD's zero-point and 300 K vibrations. The sheet is cut from the 2H crystal, as r²SCAN+rVV10 relaxes that. Its edges are the free sheet's in HSE06, each moved as spin–orbit coupling moves r²SCAN's. The code is our DFT code, but for the crystal, the spin–orbit shifts and the glass's ε∞, which are VASP's.", "check_against_measurements": {"summary": "This method failed its check, against 20 barriers for holes by photoemission on MoS₂ and WS₂ of one or more layers. A change of insulator was 1.31 eV off (root mean square), where 0.5 was allowed and predicting no change gives 1.28. The values were 1.0 eV off, and the worst, one each of TiO₂ and ZnO, 2.5 eV. Three changes of channel on silica were 0.95 eV off, against 0.57. Six conduction edges by internal photoemission were from 0.4 eV too low to 1.4 eV too high. These figures are from before hydrogen was tethered to the anions in the melt. The channel's gap, which the barrier for electrons subtracts, is unchecked, as are the density, the permittivity and the bonds.", "properties": {}}, "caveats": ["The barriers rest on the dipoles of the film's faces, which the potential and the assumed amount of hydrogen set, and the standard errors leave that out. The potential feels no long-range field, and nothing keeps a film unpolarised. So a stack's barriers are for the film's middle, between faces whose own can differ by 2 eV. An insulator that is grown on a sheet may meet it quite differently, and its screening of the sheet's gap isn't included.", "A stack has a gap if r²SCAN gives it over 0.3 eV at its one k-point. The others are averaged in, and the mean is unsound if they are the majority.", "By our own rule, a cell is partly crystallised if its cations' strongest Bragg peak is over half a perfect crystal's. Glassy ones have 0.15 to 0.4 of it, and some lie between.", "The hybrid's gaps of these glasses can miss those of real films by about 2 eV either way. Silica's is 9.9 eV against a measured 8.9 (Afanas'ev and Stesmans, 2000).", "The quick quench leaves defects in some films, such as molecules of water, or silicon with under four anions."], "this_stack": {"electron_barrier_ev": 0.28, "hole_barrier_ev": 2.316, "r2scan_gap_at_one_k_point_ev": 1.629}, "mean_of_all_stacks": {"electron_barrier_ev": 0.983, "hole_barrier_ev": 1.617, "percent_with_a_gap": 100.0}, "partly_crystallised": false, "strongest_bragg_peak_of_the_cations": 0.254, "closest_pair_across_without_hydrogen": {"atoms": "Se–N", "angstrom": 2.82}, "hydrogens_on_no_anion": 0, "oxygens_with_two_or_more_hydrogens": 0, "quench_ps": 13.8, "structure_from_learned_potential": {"lattice_angstrom": [[11.424, 0.0, 0.0], [-5.712, 9.894, 0.0], [0.0, 0.0, 26.028]], "sites_fractional": [["W", 0.1679, 0.6909, 0.0631], ["Se", 0.8325, 0.3558, 0.9995], ["Se", 0.8327, 0.3568, 0.1265], ["W", 0.3347, 0.0249, 0.0623], ["Se", 0.9998, 0.6889, 0.0004], ["Se", 0.9999, 0.6908, 0.1269], ["W", 0.1667, 0.1918, 0.0621], ["Se", 0.836, 0.8587, 0.9979], ["Se", 0.8328, 0.857, 0.1263], ["W", 0.3337, 0.5257, 0.0613], ["Se", 0.9997, 0.1909, 0.9982], ["Se", 0.0004, 0.1906, 0.1265], ["W", 0.4996, 0.8575, 0.0618], ["Se", 0.1655, 0.5243, 0.9982], ["Se", 0.1678, 0.5237, 0.1264], ["W", 0.5016, 0.3588, 0.0612], ["Se", 0.1681, 0.0254, 0.9993], ["Se", 0.1683, 0.0261, 0.1262], ["W", 0.667, 0.6922, 0.0609], ["Se", 0.3336, 0.3579, 0.9976], ["Se", 0.3352, 0.3602, 0.1245], ["W", 0.8338, 0.0242, 0.0623], ["Se", 0.4999, 0.6918, 0.997], ["Se", 0.5002, 0.6911, 0.1256], ["W", 0.6656, 0.1899, 0.0626], ["Se", 0.3322, 0.8568, 0.9982], ["Se", 0.3349, 0.8591, 0.1263], ["W", 0.8319, 0.5234, 0.0627], ["Se", 0.5007, 0.1903, 0.9977], ["Se", 0.5004, 0.1929, 0.1262], ["W", 0.0006, 0.8583, 0.0631], ["Se", 0.6686, 0.5248, 0.9969], ["Se", 0.6656, 0.5267, 0.1242], ["W", 0.0005, 0.3571, 0.0627], ["Se", 0.6667, 0.0243, 0.9984], ["Se", 0.6661, 0.0233, 0.1261], ["Al", 0.7289, 0.1312, 0.8083], ["N", 0.3207, 0.2828, 0.2483], ["Al", 0.3441, 0.8148, 0.5528], ["N", 0.5806, 0.2578, 0.7175], ["N", 0.038, 0.659, 0.4446], ["N", 0.0764, 0.8403, 0.8915], ["O", 0.7994, 0.1578, 0.4681], ["N", 0.1783, 0.6912, 0.8545], ["Al", 0.6765, 0.1894, 0.4229], ["Al", 0.4166, 0.9013, 0.3817], ["Al", 0.1177, 0.6906, 0.5064], ["N", 0.0234, 0.1249, 0.5283], ["Al", 0.291, 0.3541, 0.7985], ["N", 0.7709, 0.6467, 0.6022], ["Al", 0.4084, 0.2073, 0.5658], ["Al", 0.9434, 0.7365, 0.578], ["N", 0.1382, 0.9488, 0.2638], ["O", 0.095, 0.7957, 0.3524], ["N", 0.1439, 0.3802, 0.2715], ["Al", 0.2298, 0.5536, 0.6904], ["N", 0.508, 0.3737, 0.5344], ["N", 0.9799, 0.3546, 0.563], ["Al", 0.8915, 0.6897, 0.35], ["Al", 0.2521, 0.6147, 0.8126], ["N", 0.5845, 0.7013, 0.3799], ["Al", 0.4072, 0.6203, 0.3659], ["Al", 0.4358, 0.3514, 0.3679], ["N", 0.7227, 0.1089, 0.5668], ["O", 0.8488, 0.49, 0.7027], ["Al", 0.0582, 0.8319, 0.7473], ["Al", 0.6257, 0.6134, 0.4265], ["N", 0.4319, 0.7273, 0.8145], ["N", 0.1819, 0.9454, 0.7966], ["Al", 0.8795, 0.444, 0.5596], ["Al", 0.0168, 0.2502, 0.3151], ["O", 0.5296, 0.1913, 0.268], ["Al", 0.5044, 0.7939, 0.663], ["N", 0.4118, 0.9698, 0.8756], ["Al", 0.5361, 0.3509, 0.7732], ["N", 0.0572, 0.1939, 0.6444], ["N", 0.2754, 0.0955, 0.5185], ["N", 0.6899, 0.987, 0.8574], ["N", 0.6557, 0.4667, 0.2226], ["Al", 0.5005, 0.9022, 0.8361], ["O", 0.7575, 0.6504, 0.7128], ["N", 0.7686, 0.4545, 0.5059], ["N", 0.5478, 0.151, 0.4768], ["O", 0.7963, 0.9825, 0.3618], ["N", 0.1255, 0.2541, 0.7591], ["Al", 0.3471, 0.4415, 0.2916], ["Al", 0.9787, 0.9957, 0.6568], ["O", 0.0971, 0.7471, 0.6976], ["Al", 0.9728, 0.3077, 0.636], ["Al", 0.2644, 0.8473, 0.6677], ["O", 0.2061, 0.4371, 0.828], ["O", 0.3123, 0.2092, 0.7097], ["N", 0.2463, 0.6396, 0.5221], ["Al", 0.777, 0.9233, 0.8193], ["Al", 0.752, 0.0402, 0.6919], ["Al", 0.7707, 0.3148, 0.7201], ["N", 0.0259, 0.9215, 0.6043], ["Al", 0.7018, 0.5503, 0.2861], ["Al", 0.4933, 0.1269, 0.8396], ["N", 0.5503, 0.042, 0.7858], ["Al", 0.9714, 0.9191, 0.2786], ["O", 0.3008, 0.213, 0.6126], ["N", 0.5217, 0.4452, 0.3087], ["N", 0.0324, 0.0907, 0.3061], ["N", 0.8301, 0.5292, 0.3197], ["Al", 0.575, 0.7568, 0.5342], ["Al", 0.7144, 0.7716, 0.6116], ["N", 0.3225, 0.4291, 0.3687], ["N", 0.4031, 0.216, 0.8109], ["N", 0.0019, 0.8355, 0.5162], ["N", 0.2764, 0.8835, 0.6005], ["Al", 0.1881, 0.3529, 0.4149], ["N", 0.8241, 0.3607, 0.4091], ["O", 0.5114, 0.1804, 0.6123], ["Al", 0.1988, 0.9861, 0.3779], ["Al", 0.302, 0.0908, 0.7595], ["O", 0.337, 0.9913, 0.7103], ["N", 0.141, 0.5454, 0.7524], ["Al", 0.7747, 0.6318, 0.7824], ["Al", 0.2418, 0.8824, 0.8562], ["O", 0.8472, 0.2328, 0.3136], ["O", 0.7549, 0.8504, 0.5469], ["O", 0.5504, 0.4139, 0.4257], ["N", 0.7835, 0.9054, 0.6607], ["Al", 0.7373, 0.5301, 0.6611], ["N", 0.0756, 0.5145, 0.3468], ["Al", 0.458, 0.0978, 0.3213], ["Al", 0.9371, 0.9421, 0.5446], ["Al", 0.1812, 0.5527, 0.2887], ["Al", 0.5308, 0.6685, 0.7838], ["Al", 0.9422, 0.3007, 0.431], ["Al", 0.0239, 0.5686, 0.7082], ["Al", 0.1919, 0.8342, 0.2858], ["Al", 0.788, 0.3869, 0.8345], ["O", 0.3263, 0.728, 0.6734], ["N", 0.5837, 0.0717, 0.3706], ["N", 0.8817, 0.5034, 0.8836], ["N", 0.3344, 0.7196, 0.4045], ["O", 0.0046, 0.6233, 0.5623], ["Al", 0.4603, 0.2596, 0.6648], ["Al", 0.214, 0.1271, 0.2869], ["N", 0.5236, 0.696, 0.6038], ["Al", 0.8855, 0.18, 0.5345], ["Al", 0.9734, 0.0546, 0.3763], ["O", 0.6098, 0.8966, 0.2941], ["N", 0.7154, 0.7553, 0.7933], ["Al", 0.5932, 0.339, 0.4807], ["O", 0.265, 0.2935, 0.4606], ["Al", 0.2011, 0.2734, 0.6923], ["Al", 0.7856, 0.8226, 0.7234], ["Al", 0.6763, 0.4819, 0.5651], ["Al", 0.8868, 0.4153, 0.3393], ["N", 0.4638, 0.4751, 0.7716], ["N", 0.3289, 0.1515, 0.3467], ["Al", 0.7113, 0.0608, 0.3289], ["N", 0.2143, 0.7067, 0.2496], ["N", 0.8626, 0.3131, 0.7846], ["Al", 0.6212, 0.0509, 0.5113], ["N", 0.9497, 0.7196, 0.8013], ["Al", 0.406, 0.4974, 0.611], ["Al", 0.0544, 0.3702, 0.7813], ["Al", 0.9884, 0.0766, 0.7654], ["N", 0.3722, 0.6239, 0.2964], ["Al", 0.5132, 0.059, 0.7213], ["N", 0.5026, 0.8642, 0.5105], ["Al", 0.3925, 0.426, 0.5043], ["Al", 0.4803, 0.5202, 0.7029], ["Al", 0.0268, 0.8966, 0.8355], ["Al", 0.5056, 0.3266, 0.2539], ["O", 0.101, 0.4035, 0.464], ["Al", 0.649, 0.1374, 0.6234], ["Al", 0.9781, 0.7984, 0.4487], ["N", 0.5395, 0.4491, 0.6514], ["N", 0.8154, 0.6665, 0.4191], ["Al", 0.004, 0.6636, 0.8612], ["N", 0.5717, 0.9812, 0.671], ["Al", 0.178, 0.9406, 0.5611], ["O", 0.7002, 0.4588, 0.7993], ["N", 0.0224, 0.2315, 0.3888], ["Al", 0.3856, 0.7004, 0.4708], ["Al", 0.162, 0.2255, 0.5842], ["N", 0.3652, 0.9064, 0.3144], ["Al", 0.1533, 0.4558, 0.5317], ["Al", 0.1416, 0.6564, 0.3906], ["Al", 0.149, 0.12, 0.4794], ["O", 0.5399, 0.7005, 0.712], ["O", 0.3168, 0.9617, 0.4143], ["Al", 0.8537, 0.5256, 0.4427], ["O", 0.7565, 0.4167, 0.6079], ["Al", 0.4204, 0.7975, 0.2795], ["N", 0.4968, 0.6125, 0.4841], ["O", 0.6668, 0.2284, 0.8555], ["O", 0.2578, 0.8646, 0.5047], ["O", 0.9573, 0.0012, 0.8303], ["N", 0.9874, 0.9402, 0.7242], ["Al", 0.6948, 0.816, 0.3329], ["N", 0.806, 0.2196, 0.6695], ["N", 0.8176, 0.7684, 0.3034], ["N", 0.0652, 0.9883, 0.4206], ["O", 0.0675, 0.4816, 0.6587], ["N", 0.8069, 0.0336, 0.7594], ["Al", 0.3587, 0.0276, 0.4764], ["N", 0.2741, 0.4055, 0.5587], ["N", 0.31, 0.4573, 0.6738], ["H", 0.2776, 0.2757, 0.2133], ["H", 0.1806, 0.6886, 0.2127], ["H", 0.7255, 0.4447, 0.2086], ["H", 0.1308, 0.3454, 0.2348], ["H", 0.9029, 0.4642, 0.9146], ["H", 0.0732, 0.8623, 0.9288], ["H", 0.7025, 0.0042, 0.8958], ["H", 0.208, 0.6814, 0.8907]]}, "structure_after_r2scan": {"lattice_angstrom": [[11.424, 0.0, 0.0], [-5.712, 9.894, 0.0], [0.0, 0.0, 26.028]], "sites_fractional": [["W", 0.1018, 0.7031, 0.063], ["Se", 0.7664, 0.368, 0.9984], ["Se", 0.7693, 0.3673, 0.1255], ["W", 0.2691, 0.0367, 0.0624], ["Se", 0.9328, 0.7003, 0.9995], ["Se", 0.9339, 0.7018, 0.1273], ["W", 0.1016, 0.2029, 0.0617], ["Se", 0.7707, 0.8705, 0.9976], ["Se", 0.7677, 0.8689, 0.1259], ["W", 0.2696, 0.5377, 0.0614], ["Se", 0.9354, 0.2028, 0.9971], ["Se", 0.9357, 0.2029, 0.1262], ["W", 0.4362, 0.87, 0.062], ["Se", 0.1024, 0.5378, 0.998], ["Se", 0.102, 0.5348, 0.1259], ["W", 0.4369, 0.371, 0.0615], ["Se", 0.1023, 0.0363, 0.9983], ["Se", 0.1024, 0.0374, 0.1266], ["W", 0.6017, 0.7027, 0.0607], ["Se", 0.269, 0.3699, 0.9974], ["Se", 0.2692, 0.3709, 0.1251], ["W", 0.7691, 0.0369, 0.0619], ["Se", 0.4354, 0.7042, 0.9968], ["Se", 0.4364, 0.7032, 0.1259], ["W", 0.6014, 0.2009, 0.0622], ["Se", 0.2691, 0.8694, 0.9987], ["Se", 0.27, 0.8709, 0.1266], ["W", 0.7661, 0.5349, 0.0628], ["Se", 0.4356, 0.2023, 0.9977], ["Se", 0.4367, 0.2044, 0.1262], ["W", 0.9359, 0.8695, 0.0627], ["Se", 0.6027, 0.5361, 0.9967], ["Se", 0.6004, 0.538, 0.1259], ["W", 0.9357, 0.3687, 0.0615], ["Se", 0.602, 0.0359, 0.9974], ["Se", 0.6024, 0.0355, 0.1266], ["Al", 0.7385, 0.1279, 0.809], ["N", 0.3361, 0.2841, 0.2472], ["Al", 0.3559, 0.8109, 0.5528], ["N", 0.5919, 0.253, 0.7181], ["N", 0.0507, 0.6567, 0.444], ["N", 0.0879, 0.836, 0.8924], ["O", 0.8137, 0.1553, 0.4675], ["N", 0.1904, 0.6862, 0.8551], ["Al", 0.6909, 0.1876, 0.4225], ["Al", 0.431, 0.9012, 0.3811], ["Al", 0.1309, 0.6877, 0.5059], ["N", 0.0372, 0.122, 0.5289], ["Al", 0.3059, 0.3445, 0.8004], ["N", 0.7833, 0.6439, 0.602], ["Al", 0.4218, 0.2047, 0.566], ["Al", 0.9567, 0.7334, 0.5783], ["N", 0.1533, 0.9493, 0.2636], ["O", 0.1097, 0.7943, 0.3521], ["N", 0.1599, 0.3798, 0.2709], ["Al", 0.242, 0.5497, 0.6915], ["N", 0.5216, 0.3714, 0.5344], ["N", 0.993, 0.3514, 0.5635], ["Al", 0.9041, 0.689, 0.3496], ["Al", 0.2656, 0.6092, 0.8141], ["N", 0.5987, 0.7023, 0.3803], ["Al", 0.4219, 0.6196, 0.3653], ["Al", 0.4494, 0.3493, 0.3673], ["N", 0.7352, 0.1076, 0.5663], ["O", 0.8609, 0.4856, 0.7029], ["Al", 0.071, 0.8278, 0.7481], ["Al", 0.6389, 0.6119, 0.4261], ["N", 0.4451, 0.724, 0.8151], ["N", 0.1946, 0.9415, 0.7973], ["Al", 0.8924, 0.4405, 0.5595], ["Al", 0.0325, 0.2503, 0.3145], ["O", 0.5419, 0.1907, 0.2664], ["Al", 0.5165, 0.7894, 0.6636], ["N", 0.4231, 0.9672, 0.8767], ["Al", 0.5497, 0.3477, 0.7737], ["N", 0.0699, 0.1907, 0.645], ["N", 0.2894, 0.093, 0.5185], ["N", 0.7017, 0.9848, 0.8579], ["N", 0.6671, 0.4727, 0.2217], ["Al", 0.5112, 0.8985, 0.8371], ["O", 0.7712, 0.6477, 0.7132], ["N", 0.7816, 0.451, 0.5054], ["N", 0.5617, 0.1486, 0.4763], ["O", 0.8104, 0.9828, 0.3619], ["N", 0.1384, 0.2487, 0.7601], ["Al", 0.3624, 0.4404, 0.291], ["Al", 0.9919, 0.9918, 0.6574], ["O", 0.1095, 0.742, 0.6987], ["Al", 0.9852, 0.3043, 0.6366], ["Al", 0.2759, 0.8422, 0.6681], ["O", 0.2208, 0.4315, 0.8286], ["O", 0.3235, 0.2039, 0.7096], ["N", 0.2595, 0.6369, 0.5216], ["Al", 0.7889, 0.9199, 0.8202], ["Al", 0.7648, 0.0365, 0.6923], ["Al", 0.7823, 0.3105, 0.7204], ["N", 0.0388, 0.9181, 0.6045], ["Al", 0.7146, 0.5479, 0.2853], ["Al", 0.5029, 0.1238, 0.8405], ["N", 0.5593, 0.0377, 0.7865], ["Al", 0.987, 0.9195, 0.2788], ["O", 0.3149, 0.2115, 0.6126], ["N", 0.5352, 0.4422, 0.3088], ["N", 0.0483, 0.091, 0.306], ["N", 0.8445, 0.5293, 0.3192], ["Al", 0.5875, 0.7539, 0.5342], ["Al", 0.7272, 0.7688, 0.612], ["N", 0.3373, 0.4283, 0.3689], ["N", 0.4122, 0.2147, 0.8111], ["N", 0.0158, 0.8336, 0.5164], ["N", 0.2863, 0.877, 0.6006], ["Al", 0.2029, 0.3514, 0.415], ["N", 0.8385, 0.3589, 0.4084], ["O", 0.5242, 0.1773, 0.6125], ["Al", 0.2131, 0.9847, 0.3773], ["Al", 0.3136, 0.0865, 0.7598], ["O", 0.3487, 0.9867, 0.7102], ["N", 0.154, 0.5405, 0.7536], ["Al", 0.7881, 0.6288, 0.7828], ["Al", 0.2534, 0.8781, 0.8569], ["O", 0.8623, 0.2322, 0.3129], ["O", 0.7676, 0.8471, 0.5471], ["O", 0.5638, 0.4107, 0.4254], ["N", 0.7972, 0.9026, 0.661], ["Al", 0.7495, 0.527, 0.6613], ["N", 0.0897, 0.5147, 0.3455], ["Al", 0.4727, 0.0978, 0.3199], ["Al", 0.9502, 0.9389, 0.5451], ["Al", 0.1973, 0.5523, 0.2878], ["Al", 0.5442, 0.6646, 0.7849], ["Al", 0.9566, 0.2994, 0.4303], ["Al", 0.0358, 0.5638, 0.7098], ["Al", 0.2075, 0.8345, 0.2845], ["Al", 0.8014, 0.384, 0.8347], ["O", 0.3386, 0.7235, 0.6741], ["N", 0.5978, 0.072, 0.3697], ["N", 0.8931, 0.4987, 0.8849], ["N", 0.3475, 0.7188, 0.4036], ["O", 0.0168, 0.6197, 0.5613], ["Al", 0.4715, 0.2558, 0.6651], ["Al", 0.2301, 0.1281, 0.286], ["N", 0.5365, 0.6932, 0.604], ["Al", 0.8988, 0.177, 0.5345], ["Al", 0.9877, 0.0542, 0.3758], ["O", 0.6242, 0.8969, 0.2939], ["N", 0.7288, 0.7517, 0.7941], ["Al", 0.6058, 0.3362, 0.4803], ["O", 0.2778, 0.2908, 0.4611], ["Al", 0.2132, 0.2696, 0.6932], ["Al", 0.7969, 0.8192, 0.7241], ["Al", 0.6911, 0.4799, 0.5642], ["Al", 0.9009, 0.4147, 0.3383], ["N", 0.477, 0.4716, 0.7725], ["N", 0.3431, 0.1503, 0.3463], ["Al", 0.7258, 0.0605, 0.3283], ["N", 0.2346, 0.709, 0.2489], ["N", 0.8754, 0.3089, 0.7851], ["Al", 0.6349, 0.0483, 0.5106], ["N", 0.9629, 0.7153, 0.8021], ["Al", 0.4201, 0.4948, 0.6117], ["Al", 0.0691, 0.3655, 0.7827], ["Al", 0.0004, 0.0711, 0.766], ["N", 0.3884, 0.6234, 0.296], ["Al", 0.5246, 0.0543, 0.7216], ["N", 0.5153, 0.8614, 0.5103], ["Al", 0.4053, 0.4236, 0.5045], ["Al", 0.4925, 0.5162, 0.704], ["Al", 0.0386, 0.8921, 0.8362], ["Al", 0.5214, 0.3285, 0.2518], ["O", 0.1144, 0.4005, 0.4644], ["Al", 0.6612, 0.1331, 0.6235], ["Al", 0.9911, 0.796, 0.4486], ["N", 0.552, 0.4458, 0.6525], ["N", 0.8278, 0.6639, 0.4192], ["Al", 0.0163, 0.659, 0.8623], ["N", 0.5844, 0.9771, 0.6711], ["Al", 0.1907, 0.9364, 0.5606], ["O", 0.7136, 0.4558, 0.7993], ["N", 0.0376, 0.2312, 0.3884], ["Al", 0.3988, 0.6985, 0.47], ["Al", 0.175, 0.2228, 0.5847], ["N", 0.3796, 0.9066, 0.3141], ["Al", 0.1666, 0.4534, 0.5319], ["Al", 0.1547, 0.6575, 0.3892], ["Al", 0.162, 0.117, 0.4793], ["O", 0.5544, 0.6974, 0.7126], ["O", 0.3303, 0.9605, 0.4142], ["Al", 0.8664, 0.5226, 0.442], ["O", 0.7702, 0.4155, 0.6075], ["Al", 0.4343, 0.7968, 0.2787], ["N", 0.5093, 0.6095, 0.4842], ["O", 0.6771, 0.2261, 0.8546], ["O", 0.2702, 0.862, 0.5051], ["O", 0.9691, 0.9969, 0.8309], ["N", 0.9997, 0.9356, 0.7247], ["Al", 0.7087, 0.8161, 0.3329], ["N", 0.8178, 0.2153, 0.6697], ["N", 0.8335, 0.7709, 0.3039], ["N", 0.0792, 0.9869, 0.4204], ["O", 0.0797, 0.4772, 0.66], ["N", 0.8182, 0.0276, 0.7596], ["Al", 0.3721, 0.0243, 0.4764], ["N", 0.2874, 0.4033, 0.5594], ["N", 0.3225, 0.4535, 0.6745], ["H", 0.2897, 0.2747, 0.2128], ["H", 0.203, 0.6902, 0.2118], ["H", 0.7387, 0.4642, 0.2021], ["H", 0.1482, 0.3458, 0.2342], ["H", 0.9211, 0.4584, 0.9138], ["H", 0.0854, 0.8598, 0.9294], ["H", 0.7155, 0.0034, 0.8962], ["H", 0.2211, 0.6787, 0.8915]]}, "definitions": "The barrier for holes is the channel's valence edge less the insulator's, and that for electrons is the insulator's conduction edge less the channel's. By our own rule, the glass's valence edge passes over one filled level for every 20 anions, which in oxides usually puts it 0.2 to 0.7 eV under the highest, and with nitrogen can put it further. Its conduction edge passes over up to as many empty levels that are spread over fewer than ten atoms.", "run_times": ["r²SCAN and HSE06 on the channel in our DFT code, 2 runs (3 to 12 atoms): 24 to 45 s each on 16 vCPUs (AMD EPYC, Intel Xeon).", "melt, quench and vibrations of the glass with PET-MAD, 6 runs (135 atoms): 2,981 to 3,969 s each on 4 vCPUs (AMD EPYC).", "r²SCAN relaxation of the glass in our DFT code, 6 runs (135 atoms): 101 to 313 s each on 16 vCPUs (AMD EPYC, Intel Xeon).", "levels of the glass in our DFT code, once with HSE06 and twice with dielectric-dependent PBE0, 6 runs (135 atoms): 125 to 267 s each on 16 vCPUs (AMD EPYC).", "melt and quench of the film with PET-MAD, 16 runs (176 atoms): 951 to 3,625 s each on 4 vCPUs (AMD EPYC, Intel Xeon).", "relaxation of the sheet on the film with PET-MAD and D3, 16 runs (212 atoms): 195 to 1,194 s each on 4 vCPUs (AMD EPYC, Intel Xeon).", "r²SCAN+rVV10 relaxation of the stack in our DFT code, 16 runs (212 atoms): 58 to 149 s each on 16 vCPUs (AMD EPYC, Intel Xeon)."]}